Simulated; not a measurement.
{"series": "Capture at the (-1/-2) level of F_i in 4H-SiC, alone and with a neighbouring defect", "what_changes": "the neighbour", "about": "These values are gathered from the members' own records, and the series may have further members that aren't given here. A pair of members is compared in the methods that have both. The methods disagree on it if two put it in opposite orders, each by more than any stated margin, and it's otherwise too close to tell if one is within that margin. Signs are counted likewise. A percentage is null where the mean size is within the margin. Agreement between methods doesn't show that they're right.", "quantities": [{"quantity": "the level above the valence band, in eV", "methods_and_checks": ["DFT, in supercells of 120 to 224 sites, with the screened hybrid HSE06, r²SCAN with 1/ε∞ of exact exchange (DD-r²SCAN), the middle-range hybrid HISS and plain r²SCAN. Each has its own band edges and its own curves, along the line between the two charges' minima. A small v is a vacancy. HSE06's levels passed their lab check, missing 55 measured ones, mostly in Si, Ge and GaN, by 0.13 eV on average (10% of the gap), while HISS's and r²SCAN's failed it. HSE06's differences within a host missed by 0.14 eV, nearly their own mean size, its only three in oxides were about 0.4 eV too shallow, and no gate oxide or silicon nitride was checked."], "members": [{"member": "v_Si–F_i", "note": "It lies on the quasi-cubic site of Si. Its own record has further notes.", "DD-r²SCAN": 2.64, "HISS": 2.84, "r²SCAN": 2.17}, {"member": "C_i–F_i", "note": "Its own record has further notes.", "DD-r²SCAN": 2.74, "HISS": 2.98, "r²SCAN": 2.2}, {"member": "F_i–F_i", "note": "-1 is never the stable charge. Its own record has further notes.", "DD-r²SCAN": 2.23, "HISS": 2.42, "r²SCAN": 1.7}, {"member": "Al_Si–F_i", "note": "It lies on the hexagonal site of Si. -1 is never the stable charge. Its own record has further notes.", "DD-r²SCAN": 1.28, "HISS": 1.43, "r²SCAN": 0.77}, {"member": "Sc_Si–F_i", "note": "It lies on the quasi-cubic site of Si. -1 is never the stable charge. Its own record has further notes.", "DD-r²SCAN": 1.42, "HISS": 1.52, "r²SCAN": 0.96}, {"member": "V_Si–F_i", "note": "It lies on the hexagonal site of Si.", "DD-r²SCAN": 2.42, "HISS": 2.4, "r²SCAN": 2.12}]}, {"quantity": "the mean of the two charges' relaxation energies, in eV", "methods_and_checks": ["DFT, in supercells of 120 to 224 sites, with the screened hybrid HSE06, r²SCAN with 1/ε∞ of exact exchange (DD-r²SCAN), the middle-range hybrid HISS and plain r²SCAN. Each has its own band edges and its own curves, along the line between the two charges' minima. A small v is a vacancy. These missed their lab check: 20 in HSE06, mostly in GaN, were too large by 0.17 eV on average (53% of their mean), as an offset and not a factor, though changes within a host were good to 28%."], "members": [{"member": "v_Si–F_i", "note": "It lies on the quasi-cubic site of Si. Its own record has further notes.", "DD-r²SCAN": 0.41, "HISS": 0.49, "r²SCAN": 0.32}, {"member": "C_i–F_i", "note": "Its own record has further notes.", "DD-r²SCAN": 0.58, "HISS": 0.65, "r²SCAN": 0.51}, {"member": "F_i–F_i", "note": "-1 is never the stable charge. Its own record has further notes. HSE06's, DD-r²SCAN's, HISS's and r²SCAN's rest on an extended curve.", "DD-r²SCAN": 1.98, "HISS": 2.2}, {"member": "Al_Si–F_i", "note": "It lies on the hexagonal site of Si. -1 is never the stable charge. Its own record has further notes. HSE06's, DD-r²SCAN's and r²SCAN's rest on an extended curve.", "DD-r²SCAN": 0.95, "HISS": 1.09, "r²SCAN": 0.79}, {"member": "Sc_Si–F_i", "note": "It lies on the quasi-cubic site of Si. -1 is never the stable charge. Its own record has further notes.", "DD-r²SCAN": 0.48, "HISS": 0.58, "r²SCAN": 0.35}, {"member": "V_Si–F_i", "note": "It lies on the hexagonal site of Si.", "DD-r²SCAN": 0.35, "HISS": 0.4, "r²SCAN": 0.3}]}, {"quantity": "the classical barrier to capturing an electron, in eV, where the level is in the gap and the curves give one under 2.5", "methods_and_checks": ["DFT, in supercells of 120 to 224 sites, with the screened hybrid HSE06, r²SCAN with 1/ε∞ of exact exchange (DD-r²SCAN), the middle-range hybrid HISS and plain r²SCAN. Each has its own band edges and its own curves, along the line between the two charges' minima. A small v is a vacancy. These missed their lab check: half of 16 in HSE06 were 0.12 to 2.3 eV where the measured activation energy is under 0.09, so a high one doesn't show that the real capture is slow."], "members": [{"member": "v_Si–F_i", "note": "It lies on the quasi-cubic site of Si. Its own record has further notes. HSE06's, DD-r²SCAN's, HISS's and r²SCAN's rest on an extended curve.", "DD-r²SCAN": 0.05, "HISS": 0.07, "r²SCAN": 0.01}, {"member": "C_i–F_i", "note": "Its own record has further notes.", "DD-r²SCAN": 0.01, "HISS": 0.0, "r²SCAN": 0.01}, {"member": "F_i–F_i", "note": "-1 is never the stable charge. Its own record has further notes."}, {"member": "Al_Si–F_i", "note": "It lies on the hexagonal site of Si. -1 is never the stable charge. Its own record has further notes."}, {"member": "Sc_Si–F_i", "note": "It lies on the quasi-cubic site of Si. -1 is never the stable charge. Its own record has further notes."}, {"member": "V_Si–F_i", "note": "It lies on the hexagonal site of Si.", "r²SCAN": 0.03}]}, {"quantity": "the classical barrier to capturing a hole, in eV, where the level is in the gap and the curves give one under 2.5", "methods_and_checks": ["DFT, in supercells of 120 to 224 sites, with the screened hybrid HSE06, r²SCAN with 1/ε∞ of exact exchange (DD-r²SCAN), the middle-range hybrid HISS and plain r²SCAN. Each has its own band edges and its own curves, along the line between the two charges' minima. A small v is a vacancy. These missed their lab check: half of 16 in HSE06 were 0.12 to 2.3 eV where the measured activation energy is under 0.09, so a high one doesn't show that the real capture is slow."], "members": [{"member": "v_Si–F_i", "note": "It lies on the quasi-cubic site of Si. Its own record has further notes. HSE06's is over 2.5."}, {"member": "C_i–F_i", "note": "Its own record has further notes. HSE06's is over 2.5."}, {"member": "F_i–F_i", "note": "-1 is never the stable charge. Its own record has further notes. HSE06's, DD-r²SCAN's, HISS's and r²SCAN's rest on an extended curve.", "DD-r²SCAN": 0.0, "HISS": 0.01, "r²SCAN": 0.07}, {"member": "Al_Si–F_i", "note": "It lies on the hexagonal site of Si. -1 is never the stable charge. Its own record has further notes. HSE06's and DD-r²SCAN's rest on an extended curve."}, {"member": "Sc_Si–F_i", "note": "It lies on the quasi-cubic site of Si. -1 is never the stable charge. Its own record has further notes. HSE06's is not found, as the level stops moving. HISS's rests on an extended curve. In HSE06 the carrier moves to other atoms on the way to the valence band, and the curves follow it."}, {"member": "V_Si–F_i", "note": "It lies on the hexagonal site of Si. HSE06's is over 2.5."}]}]}